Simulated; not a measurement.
{"formula": "Ti2Au8Zn", "space_group": "C2/m", "property": "Bader charges", "method": {"name": "r²SCAN, with Bader's analysis of the density", "program": "our DFT code", "known_error": "In our tests on over 100 crystals, our DFT code's and VASP's mean charges of an element differed by 0.01 e in the median, and by about 0.3 e at most, in perchlorates, where our DFT code's match a calculation with all the electrons."}, "notes": ["Sites are numbered by element in the order of the structure's list, and are given only where an element's atoms differ by 0.05 e or more.", "A Bader charge is not an oxidation state: in a salt it's usually smaller, and in an alloy it also counts how the atoms share the space.", "Our own script averages the atoms' charges, and gives any maximum of the density on a bond between two like atoms of a non-metal or metalloid to those atoms.", "Electrons between the atoms, as in an electride, count as an atom's unless the density has a maximum there.", "The values leave out spin–orbit coupling."], "caution": "The crystal's structure or ground state is in some doubt; see the notes after the results.", "structure": {"cell": {"a": 13.705, "b": 4.553, "c": 6.844, "beta": 118.23}, "sites": [["Ti", "4i", 0.2906, 0, 0.3441], ["Au", "4i", 0.1157, 0, 0.4314], ["Au", "4i", 0.167, 0, 0.894], ["Au", "4i", 0.3447, 0, 0.8029], ["Au", "4i", 0.4737, 0, 0.2777], ["Zn", "2a", 0, 0, 0]], "relaxed_in": "r²SCAN", "starting_structure": "a calculated one from the Alexandria database"}, "values": {"mean_charges_e": {"Ti": 1.62, "Au": -0.49, "Zn": 0.67}, "charges_of_unlike_sites_e": {"Au1": -0.62, "Au2": -0.47, "Au3": -0.51, "Au4": -0.36}, "mean_basin_volumes_Å3": {"Ti": 9.7, "Au": 19.6, "Zn": 11.7}}, "ground_state": {"method": "r²SCAN", "program": "our DFT code", "energy_above_hull_meV_per_atom": 59, "magnetic_order": "none"}, "notes_on_the_results": {"notes": ["The remaining notes are on the crystal's structure and ground state.", "Started from a learned potential's guess instead, DFT relaxes the crystal into another form, with space group C2/m and 16.93 Å³ per atom, which is 9 meV per atom lower, and which the energy above the hull doesn't count."]}, "run_times": {"this_property": ["Our DFT code, r²SCAN single point with Bader charges (11 atoms, 480 k-points): 35 s on 16 vCPUs (Intel Xeon)."]}}